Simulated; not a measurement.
{"formula": "ZrSn2O6", "space_group": "P-31m", "property": "electric field gradients and quadrupole couplings", "method": {"name": "r²SCAN", "program": "dft", "known_error": "In our tests on 74 crystals, 83 quadrupole couplings of various elements lay typically 10% from the measured ones, and within 25% four times in five, though small ones can be far off."}, "notes": ["The gradients are for atoms at rest. Vzz is the tensor's principal value of largest size. A coupling is the size of eQVzz/h, for the isotope's tabulated quadrupole moment Q (Stone, IAEA, INDC(NDS)-0833, 2021).", "Spin–orbit coupling is left out, which can move the gradients at and beside Sn. In our tests it moved some heavy elements' by next to nothing, and Bi's in Bi₂Se₃ by over half.", "The remaining notes are on the crystal's structure and ground state.", "The gap in r²SCAN is typically 20 to 30% too narrow, by our tests."], "structure": {"cell": {"a": 5.266, "c": 4.579}, "sites": [["Zr", "1a", 0, 0, 0], ["Sn", "2d", "1/3", "2/3", 0.5], ["O", "6k", 0.3358, 0, 0.2594]], "relaxed_in": "r²SCAN", "starting_structure": "a calculated one from the Alexandria database"}, "values": {"sites": {"Zr": {"Vzz_1e21_V_per_m2": 0.38, "asymmetry": 0.0, "isotope": "91Zr", "quadrupole_coupling_size_MHz": 1.62, "highest_NQR_line_MHz": 0.487}, "Sn": {"Vzz_1e21_V_per_m2": 4.59, "asymmetry": 0.0}, "O": {"Vzz_1e21_V_per_m2": -7.97, "asymmetry": 0.1, "Vzz_axis": "at 85° to its shortest bond (to Sn)", "isotope": "17O", "quadrupole_coupling_size_MHz": 4.93, "highest_NQR_line_MHz": 1.48}}}, "ground_state": {"method": "r²SCAN", "program": "dft", "energy_above_hull_meV_per_atom": 99, "magnetic_order": "none"}, "notes_on_the_results": {"notes": ["Among the atoms of O, Vzz lies along 3 different directions.", "By Löwdin's projections, O's p orbital along the axis of Vzz holds 1.82 electrons, and the two across it 1.62 each on average. These counts move charge from anions to cations, so they compare only between sites with like neighbours, and to about 0.03 electron. In our tests an imbalance of under 0.2 electron followed the gradient poorly."]}, "run_times": {"this_property": ["r²SCAN single point with electric field gradients (9 atoms, 392 k-points): 6 s on 4 vCPUs (AMD EPYC).", "r²SCAN single point (9 atoms, 392 k-points): 8 s on 4 vCPUs (AMD EPYC).", "Together these used 56 vCPU-seconds."]}}